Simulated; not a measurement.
{"formula": "Sr2Ni5Zn12", "space_group": "R-3m", "property": "optical response and colour of a metal", "method": {"name": "r²SCAN", "program": "dft", "known_error": "In our tests on 21 metals, its reflectance near 633 nm missed the measured one by 4 percentage points in the median, but by 19 to 28 in copper, TiN and AuAl₂, and in an earlier test by 38 in VN."}, "notes": ["The spectrum is that of independent particles, without local fields or spin–orbit coupling. The free electrons' damping isn't calculated, but taken as 0.1 eV. The transitions between bands are smeared by 0.1 eV, and their lifetimes, which would smooth peaks and dips, are left out.", "A reflectance is a flat surface's at normal incidence, and the colour is that of its mirror reflection in daylight. They and ε are means over polarisations. The film is free-standing and has that mean ε, and the sunlight is AM1.5G. The sphere is far smaller than the wavelength, and a value for a range is a mean over photon energy. The dip is the lowest clear local minimum from 390 to 750 nm, and its place is only rough.", "The lowest plasmon is taken as the first energy at which ε₁ rises through zero with an ε₂ under 2, or under 5 if that zero is sharp. The strongest peak of energy loss can lie far higher. Over 8 eV ε₁ often grazes zero, so the plasmon can be many eV wide, and another zero could have counted. Its energy hasn't been tested against measurement."], "values": {"unscreened_plasma_energy_of_free_electrons_eV": 3.74, "least_unscreened_plasma_energy_over_polarisations_eV": 3.08, "polarisation_of_plasmon_and_onset": "along c", "lowest_plasmon_eV": 12.28, "interband_onset_eV": null, "reflectance_percent": {"450 nm": 55, "550 nm": 54, "633 nm": 60, "650 nm": 61}, "permittivity_at_633_nm": {"ε1": -6.8, "ε2": 16}, "dip_in_reflectance": {"wavelength_nm": 510, "reflectance_percent": 52}, "interband_ε2": {"0.5 eV": 109, "0.75 eV": 64, "1 eV": 36, "1.25 eV": 29, "1.5 eV": 22, "2 eV": 16, "3 eV": 13, "5 eV": 5.4}, "plasmonic_quality_−ε1/ε2_at_633_nm": 0.41, "colour_CIELAB": {"L*": 79, "a*": 5, "b*": 0, "C*": 5}, "sunlight_absorbed_by_an_opaque_piece_percent": 35, "daylight_through_a_10_nm_film_percent": 29, "width_of_hyperbolic_range_eV": 0.0, "absorption_of_a_small_sphere_in_water_um2_per_um3": {"400 to 700 nm": 17, "700 to 1350 nm": 4.8}, "mean_interband_ε2_from_800_to_2500_nm": 47}, "structure": {"cell": {"a": 8.916, "c": 12.621}, "sites": [["Sr", "6c", 0, 0, 0.345], ["Ni", "6c", 0, 0, 0.0978], ["Ni", "9d", 0.5, 0, 0.5], ["Zn", "18f", 0.2794, 0, 0], ["Zn", "18h", 0.1525, 0.8475, 0.1815]], "relaxed_in": "r²SCAN", "starting_structure": "a calculated one from the Alexandria database"}, "ground_state": {"method": "r²SCAN", "program": "dft", "energy_above_hull_meV_per_atom": 42, "magnetic_order": "none"}, "notes_on_the_results": {"notes": ["The free electrons' plasma energy is 3.74 eV (3.1 across c and 4.8 along c). The plasmon is given for light polarised along c, where the crystal conducts best. With the transitions between bands, the lowest plasmon lies at 12.28 eV, where that polarisation's ε₁ rises through zero and ε₂, with the free electrons' part, is 0.94.", "For light polarised along c, the ε₂ of the transitions between bands is already over 1 at 0.3 eV, the lowest energy that is looked at, so no onset is given. A clear window, in which it stays under 1 just above the plasmon, is looked for only where the plasmon lies under 5 eV.", "The absorption of a small sphere of it in water has no strong, clear peak between 0.5 and 5 eV, but rises to 96 μm² per μm³ by 5 eV. The sphere's plasmon needs ε₁ near −3.5 and a small ε₂."]}, "run_times": {"this_property": ["r²SCAN single point with independent-particle optics (19 atoms, 200 k-points, 252 bands, k·p interpolation between the k-points): 4.1 min on 4 vCPUs (AMD EPYC)."]}}